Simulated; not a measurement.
{"compound": "Rh(C11H18P)(CO)", "formula": "C12H18OPRh", "g_per_mol": 312.2, "ligands_with_charges_guessed_from_their_bond_lengths": {"C11H18P": "CCP(CC)CCc1cc[cH-]c1, bound by 5 C and 1 P", "CO": "[C-]#[O+], bound by 1 C"}, "crystal": "The start is a measured structure (at 293 K, McConnell et al., 2003, doi:10.1039/b211287f; COD 7012482). As it's used here, it's in Pna2_1 and is made of molecules, with 4 C12H18OPRh in a primitive cell.", "method": "Plane-wave PAW DFT in VASP 6.6.1, at 520 eV, without spin–orbit coupling. rev-vdW-DF2 relaxed the crystal, with its cell and in its starting symmetry unless a mode at Γ proved clearly unstable, and the free molecule. r²SCAN-D4, r²SCAN+rVV10 and, in all but the dearest crystals, PBE0-D4 are single points on those structures. The compound is taken to stay this crystal and to evaporate whole: melting, other crystal forms, the loss of a ligand and decomposition weren't calculated, so a value doesn't show that it can be sublimed. Each molecule is in a cube that keeps it over 9 Å from its images, with a dipole correction. The crystal's k-mesh is 2×2×2 for its energies, in a primitive cell of 9.9×11.0×11.4 Å, and repeats over at least 10.5 Å for its relaxation. PBE0's exact exchange is cut off at 7 Å in both phases. No larger or smaller molecule was tried in the vapour. Its vibrations weren't calculated, so it has no vapour pressure, and the crystal's stability is untested.", "known_errors": ["In a check against measurements, rev-vdW-DF2 met our marks for enthalpies and temperatures, but missed our mark for changes between like compounds. They're mostly halides, carbonyls, cyclopentadienyls and β-diketonates, with no amide or alkoxide. Some vibrations, single points and gases' shapes were redone after its first scores.", "On 69 measured crystals the enthalpy's mean error was 13% in rev-vdW-DF2, 13% in r²SCAN-D4, 19% in r²SCAN+rVV10 and 11% in PBE0-D4, with biases of +8%, +3%, +17% and +3%. Part of that is the measurements', as two of one compound differ by 13% on average, in the 39 that have several. In rev-vdW-DF2 the change between 92 like pairs was off by 14 kJ/mol (81% of its mean size), with the right sign in 40 of the 53 changes of 10 kJ/mol or more.", "On 29, the kelvins at which a measured pressure is reached were off by 8%, 12%, 8% and 12%, in that order of methods, and the pressures by a mean 1.0, 1.6, 1.0 and 1.7 powers of ten. For the 16 metal-organics, hypothetical packings included, log10 of the calculated pressure over the measured one averaged +1.2, +1.9, +0.1 and +2.4, and 9 M(acac)3's entropies of sublimation were 12 to 20% too high, which r²SCAN+rVV10's high enthalpies offset.", "Hypothetical packings were off by 24% in 25 enthalpies and 15% in 6 temperatures, in rev-vdW-DF2. The worst temperature, ZrBr4's, was off by -44%.", "A second DFT program, our DFT code, repeated 44 early crystals' static energies on the same structures. It differed by a mean 1.5% in r²SCAN+rVV10, but was always lower in rev-vdW-DF2: by 4 to 7% for compounds with carbon, and by up to 18% for halides.", "In small crystals, 680 eV (six tested) or finer grids (five) moved the static energies by 0.6% at most. Another 3 Å on the least vacuum and the mesh's least repeat (eleven) moved them by up to 0.3%, or 2% in SbI3. A larger cell for the vibrations moved six crystals' entropies by up to 1.6%, and their lowest optical modes by up to 7%, but in 39 whose first cell had forces of over 0.04 eV/Å it moved the entropy by up to 6%, and in 17 of those a low mode by 10 to 58%. ", "For a random 30 early molecules of over 35 atoms, a longer search of the gas's shapes, from another seed, gained at most 0.6 kJ/mol (0.3% of the static energy). "], "spin": {"net_unpaired_electrons": "0", "about": "No other spin of the crystal's own molecule was calculated."}, "sublimation": [{"change": "Rh(C11H18P)(CO), crystal → Rh(C11H18P)(CO), gas", "static_energy_kJ_per_mol": {"rev-vdW-DF2": 114.2, "r²SCAN-D4": 108.7, "r²SCAN+rVV10": 120.4, "PBE0-D4": 105.6, "range": "14.8 kJ/mol, 13% of their mean size"}, "enthalpy_at_298_K_kJ_per_mol_guessed_as_2RT_less": {"rev-vdW-DF2": 109.3, "r²SCAN-D4": 103.7, "r²SCAN+rVV10": 115.4, "PBE0-D4": 100.7, "range": "14.7 kJ/mol, 14% of their mean size"}}], "parts_of_the_first_static_energy_kJ_per_mol": {"parting_the_rigid_molecules_in_rev-vdW-DF2": 123.0, "their_relaxing_in_the_gas_in_rev-vdW-DF2": -8.8, "the_D4_term_of_r²SCAN-D4": 64.1, "the_D4_term_of_PBE0-D4": 105.3}, "in_rev-vdW-DF2": {"mean_bonds_Å": {"measured": {"Rh–C": 2.194, "Rh–P": 2.184}, "relaxed_crystal": {"Rh–C": 2.217, "Rh–P": 2.229}, "gas": {"Rh–C": 2.212, "Rh–P": 2.21}}, "crystal": {"density_g_per_cm3": 1.67, "short_contacts_between_molecules_Å": {"C···H": 2.57, "H···H": 2.18, "C···C": 3.36, "Rh···C": 4.24}, "space_group": "Pna2_1", "hall_symbol": "P 2c -2n", "cell_Å_and_degrees": [11.432, 9.886, 10.988, 90.0, 90.0, 90.0], "fractional_sites": "Rh 0.5339 0.0682 0.3999; P 0.7202 0.0141 0.3646; O 0.6043 0.3585 0.4308; C 0.5712 0.2456 0.4197; C 0.8269 0.1247 0.5714; C 0.9142 0.0440 0.2033; C 0.6169 0.7643 0.3809; C 0.8193 0.9961 0.4953; C 0.8046 0.1132 0.2535; C 0.7099 0.8396 0.3057; C 0.3543 0.9876 0.3309; C 0.3557 0.9786 0.4619; C 0.4449 0.9044 0.2846; C 0.4456 0.8869 0.4970; C 0.5056 0.8463 0.3879; H 0.8868 0.1103 0.6486; H 0.7401 0.1519 0.6070; H 0.8601 0.2108 0.5177; H 0.9610 0.1130 0.1413; H 0.9756 0.0172 0.2765; H 0.8928 0.9521 0.1513; H 0.6008 0.6636 0.3407; H 0.6498 0.7455 0.4738; H 0.7853 0.9110 0.5501; H 0.9062 0.9652 0.4609; H 0.7430 0.1395 0.1798; H 0.8276 0.2091 0.2993; H 0.6815 0.8475 0.2101; H 0.7953 0.7878 0.3073; H 0.2917 0.0460 0.2778; H 0.2942 0.0303 0.5215; H 0.4660 0.8892 0.1887; H 0.4694 0.8589 0.5899"}, "gas": {"Rh(C11H18P)(CO)": {"search": "The learned potential OrbMol-v2 relaxed 32 shaken starts, with any groups turned, and no other isomer tried. DFT relaxed the shape that it has in the crystal's start, and the potential's lowest. The second ended lower, by 3.2 kJ/mol.", "ligand_atoms_at_bonding_distance": "Rh has 6 C and 1 P", "dipole_D": 4.71, "structure_Å": "Rh -0.204 0.296 0.688; P 0.275 -0.908 -1.102; O -0.698 -2.186 2.307; C -0.524 -1.180 1.721; C -2.025 -2.529 -1.341; C 2.716 -2.032 -0.236; C 0.365 1.681 -2.094; C -1.109 -1.582 -2.118; C 1.442 -2.328 -1.028; C 1.081 0.324 -2.236; C 0.457 2.319 1.619; C -0.962 2.375 1.361; C 1.127 2.142 0.385; C -1.167 2.256 -0.039; C 0.119 2.028 -0.645; H -2.857 -2.871 -1.975; H -2.444 -2.023 -0.459; H -1.487 -3.423 -0.990; H 3.346 -2.931 -0.166; H 3.317 -1.241 -0.712; H 2.469 -1.696 0.782; H 0.964 2.468 -2.586; H -0.604 1.650 -2.619; H -1.681 -0.708 -2.475; H -0.676 -2.077 -3.006; H 0.887 -3.157 -0.556; H 1.670 -2.639 -2.064; H 2.127 0.415 -1.900; H 1.098 -0.035 -3.280; H 0.926 2.415 2.595; H -1.735 2.522 2.111; H 2.203 2.072 0.240; H -2.120 2.279 -0.563"}}}, "run_times": ["r²SCAN single point on a molecule, to choose its spin, in VASP (33 atoms): 79 s on 16 vCPUs (AMD EPYC).", "rev-vdW-DF2 relaxation of a crystal and its cell in VASP (132 atoms): 1,827 s on 16 vCPUs (AMD EPYC).", "single points on a crystal, up to r²SCAN+rVV10, in VASP (132 atoms): 370 s on 16 vCPUs (AMD EPYC).", "single points on a crystal, up to PBE0, in VASP (132 atoms): 2,781 s on 16 vCPUs (Intel Xeon).", "rev-vdW-DF2 single point on a molecule in its crystal's shape, in VASP (33 atoms): 138 s on 16 vCPUs (AMD EPYC).", "a search of a molecule's shapes, with the learned potential OrbMol-v2 (33 atoms): 121 s on 8 vCPUs (AMD EPYC).", "rev-vdW-DF2 relaxation of a molecule in VASP, 2 runs (33 atoms): 745 to 955 s each on 16 vCPUs (AMD EPYC).", "single points on a molecule, up to r²SCAN+rVV10, in VASP (33 atoms): 290 s on 16 vCPUs (Intel Xeon).", "single points on a molecule, up to PBE0, in VASP (33 atoms): 206 s on 16 vCPUs (Intel Xeon)."]}